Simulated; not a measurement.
{"formula": "La6As2TeS3", "space_group": "C2/m", "property": "optical response and colour of a metal", "method": {"name": "r²SCAN+rVV10", "program": "dft", "known_error": "In our tests on 21 metals, its reflectance near 633 nm missed the measured one by 4 percentage points in the median, but by 19 to 28 in copper, TiN and AuAl₂, and in an earlier test by 38 in VN."}, "notes": ["The spectrum is that of independent particles, without local fields or spin–orbit coupling. The free electrons' damping isn't calculated, but taken as 0.1 eV. The transitions between bands are smeared by 0.1 eV, and their lifetimes, which would smooth peaks and dips, are left out.", "A reflectance is a flat surface's at normal incidence, and the colour is that of its mirror reflection in daylight. They and ε are means over polarisations. The film is free-standing and has that mean ε, and the sunlight is AM1.5G. The sphere is far smaller than the wavelength, and a value for a range is a mean over photon energy. The dip is the lowest clear local minimum from 390 to 750 nm, and its place is only rough.", "r²SCAN+rVV10 misplaces the f levels of La, so the transitions from or to them are unreliable.", "The lowest plasmon is taken as the first energy at which ε₁ rises through zero with an ε₂ under 2, or under 5 if that zero is sharp. The strongest peak of energy loss can lie far higher."], "structure": {"cell": {"a": 18.666, "b": 4.292, "c": 8.593, "beta": 102.82}, "sites": [["La", "4i", 0.1664, 0, 0.5843], ["La", "4i", 0.1747, 0, 0.0873], ["La", "4i", 0.4999, 0, 0.2725], ["As", "4i", 0.3333, 0, 0.6674], ["Te", "2a", 0, 0, 0], ["S", "2c", 0, 0, 0.5], ["S", "4i", 0.3354, 0, 0.1667]], "relaxed_in": "r²SCAN+rVV10", "starting_structure": "a calculated one from the Alexandria database"}, "values": {"unscreened_plasma_energy_of_free_electrons_eV": 3.24, "least_unscreened_plasma_energy_over_polarisations_eV": 2.95, "polarisation_of_plasmon_and_onset": "in the direction in which the crystal conducts best", "lowest_plasmon_eV": 1.67, "interband_onset_eV": null, "width_of_clear_window_above_plasmon_eV": 0.0, "reflectance_percent": {"450 nm": 25, "550 nm": 21, "633 nm": 11, "650 nm": 9}, "permittivity_at_633_nm": {"ε1": 3.1, "ε2": 1.6}, "dip_in_reflectance": {"wavelength_nm": 680, "reflectance_percent": 8}, "interband_ε2": {"0.5 eV": 43, "0.75 eV": 12, "1 eV": 4.4, "1.25 eV": 2.3, "1.5 eV": 1.5, "2 eV": 1.5, "3 eV": 5.0, "5 eV": 7.0}, "colour_CIELAB": {"L*": 51, "a*": -11, "b*": -11, "C*": 15}, "sunlight_absorbed_by_an_opaque_piece_percent": 55, "daylight_through_a_10_nm_film_percent": 71, "width_of_hyperbolic_range_eV": 0.0, "absorption_of_a_small_sphere_in_water_um2_per_um3": {"400 to 700 nm": 12, "700 to 1350 nm": 26}, "mean_interband_ε2_from_800_to_2500_nm": 8.8}, "ground_state": {"method": "r²SCAN+rVV10", "program": "dft", "energy_above_hull_meV_per_atom": 29, "magnetic_order": "none"}, "notes_on_the_results": {"notes": ["The free electrons' plasma energy is 3.24 eV (3.4 along b, 3.4 at 22° from a and 2.9 at 35° from c). The plasmon is given for light polarised in the direction in which the crystal conducts best. With the transitions between bands, the lowest plasmon lies at 1.67 eV, where that polarisation's ε₁ rises through zero and ε₂, with the free electrons' part, is 1.4.", "Up to 8 eV, the mean ε₂ of the transitions between bands has a local peak of 8.1 at 6.4 eV. For light polarised in the direction in which the crystal conducts best, the ε₂ of the transitions between bands is already over 1 at 0.3 eV, the lowest energy that is looked at, so no onset is given. It is over 1 at the plasmon, so no clear window, in which it would stay under 1, opens there.", "Between 0.5 and 5 eV, a small sphere of it in water absorbs with its most prominent peak at 1.46 eV, where its cross-section for each volume is 84 μm² per μm³ and ε is −3.4 + 1.6i. The sphere's plasmon needs ε₁ near −3.5 and a small ε₂.", "From 6.73 eV to 6.98 eV, ε₁ is negative for one polarisation and positive for another. But to count as hyperbolic it has to be larger in size than ε₂ in both, and no such range is 0.05 eV wide. Within that stretch it comes nearest at 6.89 eV, where ε is −0.50 + 7.8i along b and 0.44 + 7.6i at 17° from c."]}, "run_times": {"this_property": ["r²SCAN+rVV10 single point with independent-particle optics (12 atoms, 200 k-points, 100-point k-mesh for the optics, 230 bands, k·p interpolation between the k-points): 2.3 min on 16 vCPUs (AMD EPYC)."]}}